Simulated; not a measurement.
{"formula": "Ca3Fe2O7", "space_group": "Cmc2_1", "property": "magnetic ground state among collinear orders", "method": {"name": "r²SCAN+U (U = 2.5 eV on Fe)", "program": "dft", "known_error": "On oxides and halides with a U in our tests, it told rightly whether a magnet has a net moment or is an antiferromagnet in 158 of 184, missed measured ordered moments by 0.3 μB on average, and gave an order to 10 of 11 that really have none. Its competing phases and elements may have used one too. Put on one zero, their energies agreed within 0.13 meV per atom in nine of ten, but about one magnetic run in fifty ended in another state."}, "notes": ["The moments are spins alone, and a site's is that within a sphere whose radius is about 0.4 of its atom's shortest bond.", "A label such as O2 counts that element's sites, in the structure's order.", "The polarisation is averaged over about 0.1 eV."], "caution": "Some of these results are doubtful; see the notes after them.", "structure": {"cell": {"a": 19.235, "b": 5.357, "c": 5.334}, "sites": [["Ca", "4a", 0, 0.2447, 0], ["Ca", "8b", 0.1857, 0.2387, 0.0583], ["Fe", "8b", 0.0989, 0.2514, 0.5325], ["O", "4a", 0, 0.3134, 0.5427], ["O", "8b", 0.0851, 0.03, 0.2516], ["O", "8b", 0.1094, 0.4698, 0.812], ["O", "8b", 0.1973, 0.1988, 0.5222]], "relaxed_in": "r²SCAN+U (U = 2.5 eV on Fe)", "starting_structure": "a calculated one from the Materials Project"}, "values": {"magnetic_order": "ferromagnetic", "kind_of_order_is_decided_in_this_method": false, "net_moment_μB_per_formula_unit": 8.0, "magnetisation_T": 0.68, "site_moments_μB": {"Fe": 3.45, "O2": 0.07, "O3": 0.05, "O4": 0.07}, "spin_polarisation_at_fermi_level_percent": 100, "whole_band_gap_of_the_insulating_spin_eV": 1.7, "list_of_orders": [{"order": "spins opposed in none of the Fe–Fe pairs at 3.76 Å, none at 3.79 Å, none at 3.81 Å and all at 6.41 Å", "energy_meV_per_magnetic_atom": -0.1}, {"order": "parallel spins", "energy_meV_per_magnetic_atom": 0}, {"order": "spins opposed in none of the Fe–Fe pairs at 3.76 Å, none at 3.79 Å, all at 3.81 Å and all at 6.41 Å", "energy_meV_per_magnetic_atom": 50}, {"order": "spins opposed in none of the Fe–Fe pairs at 3.76 Å, none at 3.79 Å, all at 3.81 Å and none at 6.41 Å", "energy_meV_per_magnetic_atom": 50}, {"order": "spins opposed in all of the Fe–Fe pairs at 3.76 Å, all at 3.79 Å, all at 3.81 Å and half at 6.41 Å", "energy_meV_per_magnetic_atom": 322}]}, "ground_state": {"method": "r²SCAN+U", "program": "dft", "energy_above_hull_meV_per_atom": 0}, "notes_on_the_results": {"notes": ["By their coarse meshes of k-points, the list's energies can be several meV off.", "The magnetic order is undecided, since the lowest states are too close to rank with confidence. One of them has opposed spins and no net moment, and the values are for another. The pairs that O bridges at over 140° are Fe–O–Fe at 3.77 Å (162°) and 3.79 Å (159 to 160°).", "This is the lowest state found from 21 collinear starts. The list's distances and energies, per Fe, are from rougher runs with fewer k-points, on the structure relaxed from parallel spins. With the two compared states relaxed and with the full k-points, the best other state lies 0.1 meV per Fe higher. The list leaves out further states, from +51 up.", "The electrons with a U may settle in several states, and this is the lowest that a search found in this cell.", "It is a half-metal, with its gap in the minority spin.", "The crystal comes out as a metal with its U, which suits insulators: a U favours moments, and an order of charges or orbitals that would open a gap can be missed."]}}